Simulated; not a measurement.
{"material": "amorphous SiO₂/largely crystalline HfO₂ with an oxide layer of 75% La and 25% P", "family": "dipole layers between amorphous silica and largely crystalline hafnia", "design": {"dopant": "La", "codopant": "P", "share": 25}, "added_cations_1e14_per_cm2": {"La": 5.44, "P": 1.81}, "method": "Learned potentials made this structure. NEP89 quenched the two films, and PET-MAD relaxed them, and then, with every mass set to 25 u, melted the middle of the stack at 5000 K, held it at 3200 K for 4.5 ps, cooled it to 1400 K in 9 ps and then to 100 K, and relaxed it. r²SCAN at 500 eV (PAW, Γ point, dipole correction) then relaxed it for up to 12 steps, towards 0.12 eV/Å. Atoms tagged 0 stayed where the potentials put them, and those tagged 2 moved as one body. The undoped stacks' and crystalline oxides' values were calculated beforehand in the DFT code, with the same PAW files. A threshold shift is the vacuum step of a blank, which is the same stack with a layer of HfO₂, less this stack's. In trials with P alone, no chain of bonds joined the silica to the hafnia in 3 of 16 cells. The shift of such a cell is that of two separate faces with the oxide between them, and not of a bonded gate stack.", "check_against_measurements": "This method missed its check: for six elements, differences between mean shifts were 0.32 V off, where 0.25 was allowed and predicting no change gives 0.44. That supports a large change's direction, and not its size. The other quantities are unchecked. No measured shift was compared for P.", "limits": "There is no silicon channel, gate metal or fixed charge, and the layer was put at the interface by hand. The potentials have no explicit long-range electrostatics. PET-MAD's energies favour large dipoles more than r²SCAN's do, so it probably exaggerates differences between layers. The slab's free faces can set its gap. The melt's height is fixed by an assumed volume for each oxide, which the added thickness mostly repeats.", "note": "This is one small glass. Its step scatters from glass to glass by 0.6 to 1.2 V, depending on the layer, so only the mean of many is a prediction. A state's shares are as the DFT code divides it among the atoms, and another division would give other shares.", "zero_of_the_shifts": "The blank only adds HfO₂ to HfO₂, which should shift nothing, yet its vacuum step lies 0.26 ± 0.05 V from that of the stack with no layer, for an unknown cause. So the zero of these shifts is unsure by about that much, and those from the blank were mostly more negative than the measured ones.", "threshold_shift_of_all_cells_V": {"mean": -0.515, "standard_error": 0.074, "cells": 128, "mean_from_the_stack_with_no_layer": -0.25}, "r2SCAN": {"vacuum_step_hafnia_less_silica_eV": -0.872, "slab_gap_eV": 4.236, "highest_filled_state_shares": {"O": 0.95, "Si": 0.0, "Hf": 0.05, "La": 0.0, "P": 0.0}, "lowest_empty_state_shares": {"O": 0.12, "Si": 0.01, "Hf": 0.01, "La": 0.86, "P": 0.0}, "threshold_shift_V": -0.754, "largest_force_left_eV_per_angstrom": 0.103, "dopants": {"La": {"effective_coordination_number": 4.77, "oxygen_bond_angstrom": 2.406, "share_of_its_oxygens_on_Si": 0.5, "share_of_its_oxygens_on_Hf": 0.38}, "P": {"effective_coordination_number": 3.96, "oxygen_bond_angstrom": 1.545, "share_of_its_oxygens_on_Si": 0.0, "share_of_its_oxygens_on_Hf": 0.62}}, "Si_O_Si_bridges": 42, "oxygens_on_one_Si": 12, "O_O_bonds": 0}, "structure_from_the_learned_potentials": {"cell_angstrom": [10.5, 10.5, 30.0], "elements": "O O O Si O Si Si Si O O O O O O Si O Si Si O O O O O O Si O Si O O Si Si Si O Si O O O Si Si O O O O O O O O Si O O O Si O Si O O O O O O Si O Si O Si O Si O Si O Si O O O O O O O Hf O O O O O O Hf Hf Hf O Hf O Hf O O Hf O O O O O O O O O O Hf O O Hf O O O O Hf O Hf Hf O O O O Hf O Hf O O Hf O O O Hf Hf O O Hf Hf Hf Hf O Hf Hf O O Hf La O O O La La O O O P O La P O O O O O O O La La", "tags": "1010001111111110011110001100010101011111001110111010111000000010011100001121121121221222111112221212112112221122111122222121122111112122222122211111111111111111111111", "positions_angstrom": [[4.958, 9.967, 12.633], [4.009, 0.845, 5.879], [5.063, 1.982, 10.862], [4.506, 9.771, 5.994], [3.148, 3.468, 6.346], [2.521, 4.906, 6.943], [3.468, 4.991, 9.905], [8.367, 3.008, 9.13], [2.858, 0.986, 11.63], [9.068, 4.645, 12.48], [8.828, 2.018, 13.07], [5.507, 7.579, 11.615], [3.007, 3.508, 10.363], [9.123, 7.43, 12.923], [7.083, 9.563, 17.766], [4.399, 2.02, 8.239], [7.486, 9.611, 6.185], [5.541, 1.589, 9.319], [4.529, 7.762, 14.168], [6.749, 2.675, 9.046], [9.605, 8.438, 10.494], [7.993, 0.663, 6.044], [10.472, 0.589, 6.428], [8.596, 8.468, 5.771], [5.449, 8.399, 13.037], [7.332, 5.944, 10.907], [9.773, 7.464, 6.327], [3.448, 8.718, 5.283], [9.188, 4.302, 8.456], [3.338, 10.034, 12.242], [3.411, 1.947, 6.942], [7.95, 7.471, 14.011], [0.634, 7.739, 5.437], [9.546, 3.122, 12.089], [2.069, 1.305, 7.6], [3.172, 8.823, 11.184], [0.594, 2.833, 12.111], [10.078, 8.421, 12.084], [3.575, 2.475, 11.478], [6.497, 3.904, 12.6], [2.666, 6.396, 6.235], [0.243, 10.16, 8.824], [10.076, 9.873, 12.7], [5.032, 5.248, 10.233], [1.029, 7.656, 12.12], [9.349, 5.873, 6.254], [5.842, 10.444, 9.493], [2.133, 7.592, 10.959], [1.483, 7.889, 9.529], [8.902, 1.745, 8.322], [6.963, 8.718, 13.584], [9.834, 4.478, 6.968], [2.759, 6.113, 10.843], [7.539, 5.121, 12.331], [8.733, 2.9, 10.673], [1.863, 9.152, 7.123], [10.144, 7.732, 7.904], [6.03, 9.548, 5.412], [9.42, 3.087, 6.162], [0.948, 4.583, 7.117], [9.185, 1.55, 6.722], [3.348, 5.159, 8.3], [5.911, 6.585, 10.403], [7.209, 9.273, 7.748], [2.166, 7.961, 6.008], [8.338, 7.357, 15.534], [0.062, 8.58, 9.198], [2.522, 9.836, 13.587], [1.078, 0.036, 7.484], [4.611, 9.432, 7.592], [5.838, 8.989, 8.546], [5.655, 7.423, 8.935], [0.783, 2.601, 19.075], [8.058, 2.691, 15.973], [1.704, 4.362, 24.665], [8.676, 2.565, 19.162], [8.444, 0.741, 20.802], [4.143, 0.853, 24.715], [9.899, 0.794, 19.244], [6.904, 0.204, 16.68], [1.74, 2.615, 22.708], [8.463, 9.711, 18.642], [1.703, 0.862, 24.661], [6.956, 7.856, 24.666], [5.812, 0.964, 21.035], [5.581, 4.356, 23.192], [0.333, 4.358, 23.189], [8.249, 6.105, 24.289], [3.183, 4.563, 20.623], [7.262, 2.516, 20.625], [8.433, 7.853, 20.863], [4.753, 4.326, 19.344], [3.447, 2.684, 19.053], [4.146, 4.355, 24.716], [5.581, 0.854, 23.193], [9.394, 0.858, 24.717], [3.083, 0.806, 20.7], [1.742, 9.606, 22.707], [3.834, 6.081, 18.309], [9.397, 4.357, 24.715], [1.383, 5.767, 18.584], [0.865, 9.981, 18.915], [9.712, 2.609, 22.899], [5.572, 2.245, 14.742], [8.778, 5.895, 18.968], [8.247, 9.604, 24.291], [9.717, 9.61, 22.902], [4.464, 2.604, 22.902], [7.449, 9.509, 20.696], [9.682, 4.059, 17.226], [6.991, 6.107, 22.706], [9.715, 6.107, 22.896], [3.611, 9.521, 18.876], [6.107, 2.14, 16.642], [5.857, 7.934, 20.964], [1.851, 6.192, 20.631], [8.246, 2.606, 24.292], [4.466, 9.604, 22.899], [6.992, 9.601, 22.708], [6.956, 4.359, 24.662], [1.705, 7.855, 24.659], [4.857, 7.882, 19.228], [1.742, 6.103, 22.703], [1.965, 9.519, 20.441], [2.596, 4.77, 16.561], [4.466, 6.104, 22.899], [0.33, 0.86, 23.192], [6.066, 9.822, 19.114], [4.383, 1.15, 17.196], [5.692, 4.204, 16.639], [4.552, 0.863, 19.307], [2.044, 2.619, 20.631], [9.397, 7.855, 24.712], [0.748, 7.856, 21.049], [0.333, 7.856, 23.187], [5.584, 7.854, 23.192], [2.997, 6.104, 24.288], [2.996, 2.606, 24.29], [4.146, 7.854, 24.716], [9.802, 4.201, 19.357], [2.997, 9.603, 24.29], [6.989, 2.605, 22.709], [6.953, 0.855, 24.662], [7.514, 6.126, 20.639], [3.299, 9.362, 15.779], [5.833, 4.187, 21.02], [2.352, 7.324, 16.75], [1.923, 0.55, 15.768], [2.056, 2.336, 16.99], [0.728, 1.069, 13.616], [0.616, 4.414, 20.983], [0.586, 0.924, 21.046], [9.936, 1.465, 17.197], [9.524, 2.733, 16.401], [3.211, 7.647, 20.433], [7.531, 5.883, 17.037], [2.478, 5.996, 17.465], [5.998, 2.565, 18.906], [3.717, 3.146, 12.917], [0.07, 2.811, 15.29], [6.399, 8.087, 17.502], [8.41, 4.303, 20.916], [7.085, 6.075, 13.63], [6.088, 5.998, 19.168], [4.895, 4.489, 14.318], [6.68, 1.527, 12.886]]}, "structure_after_r2SCAN": {"cell_angstrom": [10.5, 10.5, 30.0], "elements": "O O O Si O Si Si Si O O O O O O Si O Si Si O O O O O O Si O Si O O Si Si Si O Si O O O Si Si O O O O O O O O Si O O O Si O Si O O O O O O Si O Si O Si O Si O Si O Si O O O O O O O Hf O O O O O O Hf Hf Hf O Hf O Hf O O Hf O O O O O O O O O O Hf O O Hf O O O O Hf O Hf Hf O O O O Hf O Hf O O Hf O O O Hf Hf O O Hf Hf Hf Hf O Hf Hf O O Hf La O O O La La O O O P O La P O O O O O O O La La", "tags": "1010001111111110011110001100010101011111001110111010111000000010011100001121121121221222111112221212112112221122111122222121122111112122222122211111111111111111111111", "positions_angstrom": [[4.98, 10.011, 12.626], [4.009, 0.845, 5.879], [5.073, 2.016, 10.834], [4.506, 9.771, 5.994], [3.148, 3.468, 6.346], [2.521, 4.906, 6.943], [3.515, 5.02, 9.898], [8.361, 3.011, 9.125], [2.892, 1.049, 11.657], [9.13, 4.696, 12.428], [8.857, 2.094, 13.073], [5.49, 7.591, 11.611], [3.023, 3.553, 10.366], [9.175, 7.417, 12.792], [7.435, 9.779, 17.513], [4.399, 2.02, 8.239], [7.486, 9.611, 6.185], [5.546, 1.593, 9.301], [4.669, 7.801, 14.186], [6.749, 2.675, 9.012], [9.644, 8.45, 10.46], [7.993, 0.663, 6.044], [10.472, 0.589, 6.428], [8.596, 8.468, 5.771], [5.512, 8.454, 13.009], [7.386, 6.054, 10.898], [9.773, 7.464, 6.327], [3.448, 8.718, 5.283], [9.188, 4.302, 8.456], [3.362, 10.073, 12.222], [3.411, 1.947, 6.942], [8.065, 7.598, 13.918], [0.634, 7.739, 5.437], [9.573, 3.162, 12.054], [2.069, 1.305, 7.6], [3.203, 8.909, 11.11], [0.608, 2.828, 11.999], [10.143, 8.444, 12.029], [3.606, 2.532, 11.481], [6.518, 4.075, 12.53], [2.666, 6.396, 6.235], [0.243, 10.16, 8.824], [10.114, 9.881, 12.672], [5.088, 5.252, 10.207], [1.095, 7.692, 12.066], [9.349, 5.873, 6.254], [5.842, 10.452, 9.483], [2.195, 7.646, 10.907], [1.528, 7.902, 9.478], [8.902, 1.745, 8.322], [7.047, 8.798, 13.456], [9.834, 4.478, 6.968], [2.843, 6.177, 10.814], [7.619, 5.235, 12.316], [8.682, 2.908, 10.679], [1.863, 9.152, 7.123], [10.144, 7.732, 7.904], [6.03, 9.548, 5.412], [9.42, 3.087, 6.162], [0.948, 4.583, 7.117], [9.185, 1.55, 6.722], [3.348, 5.159, 8.3], [5.935, 6.609, 10.399], [7.209, 9.273, 7.748], [2.166, 7.961, 6.008], [8.581, 7.614, 15.402], [0.095, 8.58, 9.178], [2.54, 9.828, 13.549], [1.078, 0.036, 7.484], [4.611, 9.432, 7.592], [5.838, 8.989, 8.546], [5.655, 7.423, 8.935], [1.136, 2.816, 18.848], [8.302, 3.161, 15.938], [2.099, 4.589, 24.416], [9.047, 2.838, 18.941], [8.826, 0.968, 20.552], [4.538, 1.08, 24.465], [10.249, 1.036, 18.998], [7.269, 0.456, 16.447], [2.134, 2.842, 22.459], [8.814, 9.948, 18.385], [2.098, 1.089, 24.412], [7.351, 8.083, 24.416], [6.202, 1.153, 20.808], [5.976, 4.583, 22.942], [0.728, 4.586, 22.94], [8.644, 6.332, 24.04], [3.584, 4.803, 20.312], [7.637, 2.754, 20.393], [8.795, 8.089, 20.613], [5.15, 4.533, 18.984], [3.805, 2.887, 18.808], [4.541, 4.582, 24.466], [5.976, 1.081, 22.943], [9.789, 1.085, 24.468], [3.446, 1.018, 20.478], [2.136, 9.834, 22.458], [4.132, 6.371, 18.013], [9.792, 4.584, 24.466], [1.715, 5.908, 18.363], [1.227, 10.238, 18.641], [10.107, 2.837, 22.65], [5.768, 2.546, 14.682], [9.105, 6.114, 18.725], [8.642, 9.832, 24.041], [10.112, 9.837, 22.652], [4.859, 2.832, 22.652], [7.81, 9.749, 20.444], [10.15, 4.329, 17.03], [7.386, 6.334, 22.457], [10.11, 6.334, 22.647], [3.944, 9.716, 18.618], [6.402, 2.347, 16.531], [6.234, 8.164, 20.72], [2.28, 6.41, 20.396], [8.641, 2.834, 24.043], [4.861, 9.831, 22.65], [7.387, 9.828, 22.459], [7.351, 4.586, 24.413], [2.1, 8.082, 24.41], [5.235, 8.101, 18.986], [2.137, 6.33, 22.454], [2.308, 9.743, 20.183], [2.922, 5.07, 16.25], [4.861, 6.332, 22.65], [0.725, 1.087, 22.942], [6.418, 10.045, 18.861], [4.7, 1.298, 16.998], [5.809, 4.392, 16.752], [4.897, 1.054, 19.094], [2.427, 2.85, 20.382], [9.792, 8.082, 24.462], [1.14, 8.079, 20.793], [0.728, 8.083, 22.938], [5.979, 8.081, 22.943], [3.392, 6.331, 24.038], [3.391, 2.833, 24.041], [4.541, 8.081, 24.466], [10.187, 4.462, 19.158], [3.392, 9.83, 24.04], [7.384, 2.832, 22.46], [7.348, 1.082, 24.413], [7.868, 6.365, 20.393], [3.459, 9.602, 15.765], [6.222, 4.398, 20.716], [2.48, 7.573, 16.576], [2.185, 0.882, 15.591], [2.344, 2.667, 16.776], [0.761, 1.107, 13.573], [1.021, 4.632, 20.759], [0.959, 1.141, 20.794], [10.204, 1.736, 16.937], [9.815, 3.046, 16.203], [3.604, 7.877, 20.213], [7.862, 6.039, 16.823], [2.757, 6.245, 17.228], [6.366, 2.692, 18.694], [3.818, 3.23, 12.895], [0.251, 3.088, 15.005], [6.722, 8.314, 17.264], [8.803, 4.559, 20.712], [7.211, 6.161, 13.67], [6.423, 6.244, 18.918], [4.938, 4.715, 14.289], [6.701, 1.7, 12.796]]}, "run_times": ["melt and quench of 2 cells with the learned potential PET-MAD, 64 runs (166 atoms): 2,518 to 6,995 s each on 4 vCPUs (AMD EPYC, Intel Xeon).", "r²SCAN relaxation, 128 runs (166 atoms): 120 to 967 s each on 16 vCPUs (AMD EPYC, Intel Xeon).", "HSE06 single point, 4 runs (166 atoms): 465 to 1,938 s each on 16 vCPUs (AMD EPYC, Intel Xeon)."]}